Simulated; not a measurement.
{"material": "amorphous SiO₂/largely crystalline HfO₂ with an oxide layer of 75% V and 25% Sr", "family": "dipole layers between amorphous silica and largely crystalline hafnia", "design": {"dopant": "V", "codopant": "Sr", "share": 25}, "added_cations_1e14_per_cm2": {"Sr": 1.81, "V": 5.44}, "method": "Learned potentials made this structure. NEP89 quenched the two films, and PET-MAD relaxed them, and then, with every mass set to 25 u, melted the middle of the stack at 5000 K, held it at 3200 K for 4.5 ps, cooled it to 1400 K in 9 ps and then to 100 K, and relaxed it. r²SCAN at 500 eV (PAW, Γ point, dipole correction) then relaxed it for up to 12 steps, towards 0.12 eV/Å. Atoms tagged 0 stayed where the potentials put them, and those tagged 2 moved as one body. The undoped stacks' and crystalline oxides' values were calculated beforehand in the DFT code, with the same PAW files. A threshold shift is the vacuum step of a blank, which is the same stack with a layer of HfO₂, less this stack's.", "check_against_measurements": "This method missed its check: for six elements, differences between mean shifts were 0.32 V off, where 0.25 was allowed and predicting no change gives 0.44. That supports a large change's direction, and not its size. The other quantities are unchecked. Measured with Sr alone, in other stacks: the most negative of five caps of unknown dose (Kirsch et al., Applied Physics Letters, 2008), whose shifts were 0.25 to 0.6 V in size (Sivasubramani et al., VLSI Symposium 2007). No measured shift was compared for V.", "limits": "There is no silicon channel, gate metal or fixed charge, and the layer was put at the interface by hand. The potentials have no explicit long-range electrostatics. PET-MAD's energies favour large dipoles more than r²SCAN's do, so it probably exaggerates differences between layers. The slab's free faces can set its gap. The melt's height is fixed by an assumed volume for each oxide, which the added thickness mostly repeats.", "note": "This is one small glass. Its step scatters from glass to glass by 0.6 to 1.2 V, depending on the layer, so only the mean of many is a prediction. A state's shares are as the DFT code divides it among the atoms, and another division would give other shares.", "zero_of_the_shifts": "The blank only adds HfO₂ to HfO₂, which should shift nothing, yet its vacuum step lies 0.26 ± 0.05 V from that of the stack with no layer, for an unknown cause. So the zero of these shifts is unsure by about that much, and those from the blank were mostly more negative than the measured ones.", "threshold_shift_of_all_cells_V": {"mean": -0.378, "standard_error": 0.071, "cells": 126, "mean_from_the_stack_with_no_layer": -0.111}, "r2SCAN": {"vacuum_step_hafnia_less_silica_eV": -1.902, "slab_gap_eV": 1.714, "highest_filled_state_shares": {"Si": 0.04, "O": 0.95, "Hf": 0.0, "V": 0.0, "Sr": 0.01}, "lowest_empty_state_shares": {"Si": 0.0, "O": 0.22, "Hf": 0.01, "V": 0.77, "Sr": 0.0}, "threshold_shift_V": 0.107, "largest_force_left_eV_per_angstrom": 0.083, "dopants": {"Sr": {"effective_coordination_number": 5.26, "oxygen_bond_angstrom": 2.534, "share_of_its_oxygens_on_Si": 0.18, "share_of_its_oxygens_on_Hf": 0.45}, "V": {"effective_coordination_number": 3.65, "oxygen_bond_angstrom": 1.739, "share_of_its_oxygens_on_Si": 0.04, "share_of_its_oxygens_on_Hf": 0.62}}, "Si_O_Si_bridges": 47, "oxygens_on_one_Si": 2, "O_O_bonds": 0}, "structure_from_the_learned_potentials": {"cell_angstrom": [10.5, 10.5, 30.0], "elements": "Si O O Si O O Si O O O O O O O O O O O Si Si O Si O O O O Si Si O O Si O O Si Si O Si O Si Si O O O O Si Si O O O O O O O Si Si O O O Si Si Si O O Si O O O Si O O O Si O O O O Hf O O O O Hf O O O O Hf O O O O O O Hf O Hf O O Hf O O O O Hf Hf Hf Hf Hf O Hf Hf Hf Hf O Hf Hf Hf O Hf O O O O Hf O Hf O O O O O O O O O O Hf O O Hf O Hf O O V O V O O O V O O V O O O O O Sr Sr O O O V O O V O", "tags": "0010011010001101100100001001101110110010011110000110110111001001011101011112112111121122221212222122122211212111212211221112211122121222112221121111111111111111111111111", "positions_angstrom": [[9.808, 4.388, 6.17], [6.827, 3.411, 7.964], [9.904, 6.126, 11.989], [0.954, 9.727, 6.617], [6.502, 7.398, 5.621], [4.926, 6.732, 10.024], [2.996, 4.499, 9.348], [2.878, 5.903, 8.526], [8.745, 7.453, 9.947], [0.759, 0.532, 5.632], [5.803, 4.938, 6.173], [9.678, 7.114, 7.625], [5.435, 5.595, 12.377], [4.516, 0.887, 11.699], [9.866, 4.404, 7.784], [3.016, 8.324, 9.415], [9.877, 1.296, 11.941], [4.779, 7.23, 7.458], [6.358, 0.833, 6.605], [8.816, 0.169, 11.39], [8.28, 4.0, 5.776], [10.03, 7.358, 6.062], [0.396, 3.266, 5.677], [7.738, 0.859, 7.504], [6.403, 4.45, 10.296], [0.888, 8.255, 5.936], [6.811, 3.658, 6.367], [10.181, 7.006, 10.607], [2.5, 9.879, 11.462], [4.859, 0.7, 7.321], [0.11, 4.471, 9.192], [3.227, 7.303, 11.884], [5.965, 2.918, 12.37], [3.263, 0.778, 7.756], [5.836, 3.385, 9.214], [3.325, 4.849, 10.916], [3.914, 7.117, 8.801], [10.159, 9.804, 7.639], [5.971, 1.552, 11.466], [6.037, 6.415, 6.816], [4.265, 3.652, 8.782], [0.129, 3.623, 12.702], [5.982, 1.932, 9.885], [1.569, 3.744, 9.193], [4.251, 6.119, 11.384], [0.844, 1.93, 6.482], [7.196, 6.24, 7.975], [6.655, 10.052, 5.624], [10.175, 5.834, 5.495], [1.979, 1.929, 11.535], [0.433, 5.998, 9.61], [2.39, 1.992, 7.045], [0.806, 8.085, 10.999], [3.055, 0.824, 10.995], [7.415, 8.677, 6.018], [9.083, 9.29, 12.125], [9.591, 3.969, 10.36], [3.173, 0.918, 9.374], [9.21, 0.554, 8.151], [8.287, 7.394, 8.393], [0.662, 2.061, 12.51], [6.299, 2.237, 5.76], [8.869, 8.301, 5.374], [2.407, 8.377, 10.937], [10.222, 1.77, 7.682], [7.992, 4.53, 12.446], [7.276, 0.67, 11.762], [6.458, 4.386, 11.919], [7.6, 8.695, 7.661], [8.994, 0.301, 9.74], [2.43, 9.941, 7.285], [9.522, 4.498, 11.904], [6.174, 0.289, 20.916], [4.468, 3.298, 19.019], [9.717, 5.55, 20.895], [6.214, 9.08, 24.615], [6.202, 4.375, 19.234], [5.66, 7.516, 16.629], [2.716, 9.082, 24.617], [6.287, 2.838, 20.688], [7.517, 8.132, 18.512], [2.686, 9.675, 19.133], [7.802, 0.452, 18.881], [4.46, 6.677, 22.612], [3.524, 0.681, 14.948], [6.045, 10.468, 17.202], [4.459, 2.679, 24.188], [9.712, 6.641, 24.573], [0.962, 9.402, 22.803], [2.712, 3.828, 24.626], [0.588, 6.876, 16.144], [6.21, 1.386, 24.559], [4.353, 0.618, 18.967], [2.713, 0.017, 23.083], [0.954, 1.431, 22.604], [6.214, 0.017, 23.086], [4.458, 1.426, 22.603], [0.85, 5.714, 18.851], [9.714, 0.021, 23.089], [9.714, 9.084, 24.621], [2.576, 8.143, 20.688], [4.463, 9.4, 22.797], [7.963, 1.43, 22.607], [4.464, 7.933, 24.193], [0.936, 1.732, 20.593], [8.008, 1.654, 20.505], [0.96, 2.679, 24.193], [2.796, 4.4, 19.344], [6.207, 3.828, 24.616], [0.845, 7.022, 20.471], [7.995, 6.963, 20.458], [9.707, 4.26, 19.011], [7.965, 7.933, 24.194], [6.343, 5.518, 20.913], [6.21, 5.268, 23.092], [2.711, 5.268, 23.099], [4.397, 7.153, 20.559], [1.278, 8.166, 18.524], [0.963, 7.935, 24.198], [9.71, 1.389, 24.564], [2.791, 10.141, 17.131], [2.621, 0.321, 20.904], [2.754, 2.884, 20.854], [9.712, 5.271, 23.1], [7.966, 6.679, 22.611], [4.267, 0.951, 16.809], [9.61, 2.925, 20.499], [6.108, 5.247, 17.248], [7.963, 4.153, 22.806], [7.966, 9.402, 22.801], [2.659, 5.608, 20.944], [2.713, 6.64, 24.57], [1.11, 3.204, 19.115], [2.708, 1.386, 24.554], [0.962, 4.155, 22.811], [6.216, 6.638, 24.564], [6.121, 9.624, 19.208], [1.42, 9.368, 14.517], [4.458, 4.15, 22.801], [7.96, 2.682, 24.193], [9.71, 3.83, 24.626], [4.469, 1.848, 20.561], [4.493, 5.814, 19.104], [0.958, 6.682, 22.616], [7.176, 1.547, 17.334], [4.373, 5.501, 15.225], [1.825, 0.32, 15.101], [0.507, 0.749, 16.366], [8.227, 7.032, 16.053], [2.545, 2.404, 16.991], [7.106, 6.86, 17.217], [5.815, 2.399, 16.726], [2.782, 5.196, 17.336], [0.965, 2.063, 17.438], [7.803, 3.005, 18.612], [4.401, 8.578, 19.037], [8.068, 5.642, 18.826], [8.262, 1.293, 16.215], [1.153, 1.491, 13.948], [9.688, 9.511, 18.201], [9.91, 7.997, 13.872], [3.152, 7.447, 16.684], [9.721, 0.449, 20.979], [1.003, 0.701, 18.836], [1.701, 6.796, 17.311], [9.663, 8.093, 20.326], [6.263, 8.102, 20.7], [4.402, 5.999, 16.704], [10.254, 3.263, 17.185]]}, "structure_after_r2SCAN": {"cell_angstrom": [10.5, 10.5, 30.0], "elements": "Si O O Si O O Si O O O O O O O O O O O Si Si O Si O O O O Si Si O O Si O O Si Si O Si O Si Si O O O O Si Si O O O O O O O Si Si O O O Si Si Si O O Si O O O Si O O O Si O O O O Hf O O O O Hf O O O O Hf O O O O O O Hf O Hf O O Hf O O O O Hf Hf Hf Hf Hf O Hf Hf Hf Hf O Hf Hf Hf O Hf O O O O Hf O Hf O O O O O O O O O O Hf O O Hf O Hf O O V O V O O O V O O V O O O O O Sr Sr O O O V O O V O", "tags": "0010011010001101100100001001101110110010011110000110110111001001011101011112112111121122221212222122122211212111212211221112211122121222112221121111111111111111111111111", "positions_angstrom": [[9.808, 4.388, 6.17], [6.827, 3.411, 7.964], [9.846, 6.156, 11.967], [0.954, 9.727, 6.617], [6.502, 7.398, 5.621], [4.915, 6.716, 10.027], [2.99, 4.498, 9.344], [2.878, 5.903, 8.526], [8.737, 7.465, 9.941], [0.759, 0.532, 5.632], [5.803, 4.938, 6.173], [9.678, 7.114, 7.625], [5.413, 5.588, 12.383], [4.42, 0.958, 11.706], [9.866, 4.404, 7.784], [3.017, 8.324, 9.419], [9.714, 1.392, 11.921], [4.779, 7.23, 7.458], [6.358, 0.833, 6.605], [8.728, 0.208, 11.356], [8.28, 4.0, 5.776], [10.03, 7.358, 6.062], [0.396, 3.266, 5.677], [7.738, 0.859, 7.504], [6.395, 4.441, 10.301], [0.888, 8.255, 5.936], [6.811, 3.658, 6.367], [10.172, 7.022, 10.593], [2.477, 9.873, 11.468], [4.859, 0.7, 7.321], [0.102, 4.481, 9.19], [3.219, 7.306, 11.884], [5.941, 2.914, 12.37], [3.263, 0.778, 7.756], [5.832, 3.386, 9.209], [3.316, 4.843, 10.915], [3.914, 7.117, 8.801], [10.159, 9.804, 7.639], [5.895, 1.559, 11.454], [6.037, 6.415, 6.816], [4.265, 3.652, 8.782], [0.1, 3.685, 12.668], [5.939, 1.932, 9.877], [1.558, 3.75, 9.195], [4.232, 6.116, 11.388], [0.844, 1.93, 6.482], [7.196, 6.24, 7.975], [6.655, 10.052, 5.624], [10.175, 5.834, 5.495], [1.852, 1.905, 11.497], [0.43, 6.004, 9.614], [2.39, 1.992, 7.045], [0.799, 8.088, 10.99], [2.974, 0.832, 10.988], [7.415, 8.677, 6.018], [9.024, 9.326, 12.056], [9.547, 4.002, 10.338], [3.14, 0.918, 9.372], [9.21, 0.554, 8.151], [8.287, 7.394, 8.393], [0.541, 2.103, 12.462], [6.299, 2.237, 5.76], [8.869, 8.301, 5.374], [2.398, 8.374, 10.936], [10.222, 1.77, 7.682], [7.96, 4.536, 12.452], [7.168, 0.627, 11.725], [6.43, 4.382, 11.92], [7.6, 8.695, 7.661], [8.962, 0.322, 9.726], [2.43, 9.941, 7.285], [9.475, 4.533, 11.878], [5.755, 0.854, 20.666], [4.056, 3.798, 18.772], [9.306, 6.134, 20.681], [5.796, 9.687, 24.378], [5.783, 4.893, 19.019], [5.28, 7.964, 16.318], [2.298, 9.69, 24.38], [5.875, 3.392, 20.463], [7.079, 8.596, 18.255], [2.272, 10.176, 18.937], [7.414, 0.941, 18.643], [4.042, 7.284, 22.375], [3.28, 0.791, 14.768], [5.675, 10.92, 16.972], [4.041, 3.286, 23.952], [9.294, 7.248, 24.336], [0.544, 10.009, 22.566], [2.294, 4.435, 24.389], [0.18, 7.145, 15.968], [5.792, 1.994, 24.322], [3.935, 1.1, 18.712], [2.295, 0.624, 22.846], [0.537, 2.039, 22.367], [5.796, 0.625, 22.85], [4.04, 2.034, 22.366], [0.464, 6.177, 18.637], [9.296, 0.628, 22.852], [9.296, 9.692, 24.384], [2.16, 8.694, 20.454], [4.045, 10.007, 22.56], [7.545, 2.038, 22.37], [4.046, 8.54, 23.956], [0.519, 2.267, 20.337], [7.593, 2.19, 20.254], [0.542, 3.286, 23.956], [2.385, 4.903, 19.143], [5.789, 4.435, 24.379], [0.43, 7.542, 20.232], [7.606, 7.481, 20.213], [9.33, 4.736, 18.673], [7.547, 8.541, 23.957], [5.915, 6.091, 20.672], [5.793, 5.875, 22.855], [2.293, 5.876, 22.862], [4.007, 7.68, 20.313], [0.9, 8.62, 18.257], [0.545, 8.543, 23.961], [9.292, 1.996, 24.327], [2.338, 10.592, 16.906], [2.228, 0.883, 20.671], [2.345, 3.433, 20.63], [9.294, 5.878, 22.863], [7.548, 7.287, 22.374], [3.929, 1.387, 16.538], [9.198, 3.48, 20.198], [5.703, 5.72, 17.01], [7.545, 4.761, 22.569], [7.548, 10.009, 22.564], [2.246, 6.17, 20.708], [2.295, 7.248, 24.333], [0.744, 3.671, 18.814], [2.29, 1.993, 24.317], [0.544, 4.762, 22.574], [5.798, 7.245, 24.327], [5.714, 10.137, 18.981], [1.092, 9.476, 14.574], [4.04, 4.758, 22.564], [7.543, 3.289, 23.956], [9.292, 4.438, 24.389], [4.056, 2.369, 20.305], [4.09, 6.318, 18.874], [0.54, 7.289, 22.379], [6.779, 2.04, 17.1], [3.973, 5.904, 14.99], [1.577, 0.418, 15.112], [0.06, 1.082, 16.204], [7.869, 7.492, 15.837], [2.105, 2.76, 16.638], [6.699, 7.332, 16.966], [5.388, 2.843, 16.455], [2.407, 5.636, 17.11], [0.544, 2.446, 17.154], [7.345, 3.476, 18.342], [3.997, 9.083, 18.798], [7.672, 6.114, 18.592], [7.87, 1.805, 15.986], [0.958, 1.57, 13.92], [9.272, 9.974, 17.863], [9.62, 8.012, 13.815], [2.752, 7.874, 16.406], [9.3, 1.03, 20.753], [0.587, 1.156, 18.626], [1.33, 7.222, 17.096], [9.259, 8.631, 20.011], [5.874, 8.654, 20.464], [4.005, 6.442, 16.452], [9.802, 3.66, 16.945]]}, "run_times": ["melt and quench of 2 cells with the learned potential PET-MAD, 64 runs (169 atoms): 2,301 to 7,429 s each on 4 vCPUs (AMD EPYC, Intel Xeon).", "r²SCAN relaxation, 128 runs (169 atoms): 111 to 795 s each on 16 vCPUs (AMD EPYC, Intel Xeon).", "HSE06 single point, 4 runs (169 atoms): 723 to 1,147 s each on 16 vCPUs (AMD EPYC, Intel Xeon)."]}